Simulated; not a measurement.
{"formula": "EuCr2B6", "space_group": "Immm", "property": "magnetic ground state among collinear orders", "method": {"name": "r²SCAN", "program": "dft", "known_error": "On metals of V to Ni other than oxides and halides in our tests, it told rightly whether a magnet has a net moment or is an antiferromagnet in 82 of 96, made strong magnets' net moments 14% too large on average, and gave moments to 13 of 22 that have no magnetic order. Its competing phases and elements may have used any of our builds. Put on one zero, their energies agreed within 0.13 meV per atom in nine of ten, but about one magnetic run in fifty ended in another state."}, "notes": ["The moments are spins alone, and a site's is that within a sphere whose radius is about 0.4 of its atom's shortest bond.", "A label such as B1 counts that element's sites, in the structure's order.", "r²SCAN puts Eu's filled 4f levels too high, which narrows the gap of a compound of divalent Eu or closes it, and its volume can be 5% too small. It also binds trivalent Eu too weakly, by about 0.6 eV for each Eu atom beyond its usual error, in our test against measurement. r²SCAN puts the magnetic metals Cr, Fe and Co too low in energy beside many of their compounds, so one that has been made can seem unstable, most of all where that element is among its competing phases.", "Plain r²SCAN's moments in the antiferromagnetic metals that we tested were about right where the measured ones are large, but 1 to 2 μB too high where those are about 2 μB or less. Plain r²SCAN also gives moments, small or large, to many metals that have no magnetic order."], "caution": "Some of these results are doubtful; see the notes after them.", "structure": {"cell": {"a": 3.052, "b": 6.575, "c": 8.344}, "sites": [["Eu", "2a", 0, 0, 0], ["Cr", "4j", 0.5, 0, 0.3439], ["B", "4h", 0, 0.1369, 0.5], ["B", "8l", 0, 0.2354, 0.3022]], "relaxed_in": "r²SCAN", "starting_structure": "a calculated one from the Open Quantum Materials Database"}, "values": {"magnetic_order": "antiferromagnetic", "kind_of_order_is_decided_in_this_method": false, "net_moment_μB_per_formula_unit": 0.0, "site_moments_μB": {"Eu": [6.56, -6.56], "Cr": [0.66, -0.66], "B1": [0.04, -0.04]}, "list_of_orders": [{"order": "the ground state's order (spins opposed in none of the Cr–Cr pairs at 2.60 Å, none at 3.06 Å, all at 3.94 Å, none at 5.73 Å and all of the Cr–Eu pairs at 3.25 Å)", "energy_meV_per_magnetic_atom": -2.6}, {"order": "spins opposed in all of the Cr–Cr pairs at 2.60 Å, none at 3.06 Å, half at 3.94 Å, none at 5.73 Å and all of the Cr–Eu pairs at 3.25 Å (0.4 μB on Cr)", "energy_meV_per_magnetic_atom": -1.8}, {"order": "Cr opposed to Eu (spins opposed in none of the Cr–Cr pairs at 2.60 Å, none at 3.06 Å, none at 3.94 Å, none at 5.73 Å and all of the Cr–Eu pairs at 3.25 Å) (0.5 μB on Cr)", "energy_meV_per_magnetic_atom": 0}]}, "ground_state": {"method": "r²SCAN", "program": "dft", "energy_above_hull_meV_per_atom": 2}, "notes_on_the_results": {"notes": ["By their coarse meshes of k-points, the list's energies can be several meV off.", "The magnetic order is undecided, since the lowest states are too close to rank with confidence. One of them has a net moment of 5.6 μB per formula unit, and the values are for another. Cr spins are parallel out to 3.05 Å, and opposed in all of the Cr–Cr pairs at 3.95 Å and in none at 4.01 Å. Eu spins are parallel out to 3.05 Å, and opposed in all of the Eu–Eu pairs at 5.53 Å and in none at 6.10 Å. The spins form alternating (100) layers, 1.5 Å apart.", "This is the lowest state found from 16 collinear starts. The list's distances and energies, per Eu or Cr atom, are from rougher runs with fewer k-points, on the structure relaxed from parallel spins. With the two compared states relaxed and with the full k-points, this state lies 3.4 meV per Eu or Cr atom below the state that parallel spins led to. Some spins of a parallel start turned over by themselves, so there is no relaxed parallel state to compare with. The list leaves out further states, from +5.1 up."]}}